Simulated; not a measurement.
{"formula": "CaV4O9", "space_group": "P4/n", "property": "lattice thermal conductivity", "of": {"temperature_K": 600}, "method": {"name": "the phonons' Boltzmann equation with three-phonon, four-phonon and isotope scattering but none by spins, and wave-like tunnelling between branches, on forces from r²SCAN+U", "program": "The DFT code, phono3py 4.13 and FourPhonon 1.3, with our own scripts for the force constants", "known_error": "In our test of r²SCAN near 300 K on 44 crystals that are bonded in three dimensions, it lay typically 13% above single crystals' measured values and 50% above polycrystals', and one in ten was off by a factor of 2. None of those was a metal or a magnet, or held hydrogen."}, "notes": ["The conductivity is a mean over directions, for the perfect lattice as it is at 0 K, whether or not that survives to this temperature.", "The force constants were fitted to the forces in 26 randomly displaced supercells, with Born charges found by perturbation theory with PBEsol+U, on the crystal as relaxed in that, with a U of 2.4 eV on V.", "The forces are those of the antiferromagnetic state that was calculated, at 0 K. Heat that the spins carry is left out, and so is their scattering of phonons. That scattering would lower the lattice's part, above all where the spins are disordered. In our test at 300 K, MnF₂, MnO and MnTe, and NiO and Fe₂O₃ with a U, came out at 0.7 to 1.4 times their measured conductivities, but Cr₂O₃ at 3.4 times.", "The strongest bonds set the cubic forces' share, which says little of a loosely held atom.", "The carriers' medians are weighted by the heat that each mode carries, and that of the free path needn't be the product of the other two. These medians follow whichever modes still carry the heat, so more scattering can raise them.", "The carriers' speed along a direction is only its part that way, and the figures that name no direction are of the mean.", "Branches are counted from the lowest at each wavevector.", "The phonons' mesh has 225 wavevectors, and a listed mode's share of the heat is that of all its equivalent wavevectors together. The modes nearest Γ also stand for the longer waves that the mesh misses, so their shares, and those of the lowest frequencies, depend on the mesh.", "Tunnelling between branches is in the conductivity, and is left out of the shares of the heat and of the medians.", "The grains' walls are taken to scatter every phonon. The values by axis within one grain have the bulk crystal's tunnelling.", "An element's sites are numbered in the order in which the structure lists them.", "The heat capacity and the diffusivity too are the vibrations' alone.", "Wavevectors q are in the reciprocal axes of the conventional cell.", "The remaining notes are on the crystal's structure and ground state.", "r²SCAN+U can choose the wrong magnetic order, or give one to a crystal that really has none.", "A U can give moments to a compound with one d electron that really has none, as it does the metal SrVO₃, and VO₂, whose ions really pair."], "caution": "The crystal's structure or ground state is in some doubt; see the notes after the results.", "structure": {"origin_choice": 2, "cell": {"a": 8.302, "c": 5.012}, "sites": [["Ca", "2c", 0.25, 0.25, 0.3363], ["V", "8g", 0.0366, 0.6589, 0.1304], ["O", "2a", 0.25, 0.75, 0], ["O", "8g", 0.0005, 0.3225, 0.5557], ["O", "8g", 0.0435, 0.1431, 0.0338]], "relaxed_in": "r²SCAN+U (U = 1 eV on V)", "starting_structure": "a measured one from the Crystallography Open Database"}, "values": {"conductivity_W_per_m_K": 4.3, "conductivity_by_axis_W_per_m_K": {"a": 5.3, "b": 5.3, "c": 2.3}, "isotopically_pure_conductivity_W_per_m_K": 4.3, "conductivity_in_100_nm_grains_W_per_m_K": 3.4, "conductivity_by_axis_within_one_100_nm_grain_W_per_m_K": {"a": 4.2, "b": 4.2, "c": 1.9}, "frequency_below_which_heat_is_carried_in_100_nm_grains_cm-1": {"50%": 82, "90%": 436}, "percent_of_heat_by_the_lowest_three_branches_in_100_nm_grains": 58, "lattice_thermal_diffusivity_mm2_per_s": 1.4, "isochoric_heat_capacity_MJ_per_m3_K": 3.04, "heat_carriers": {"median_free_path_nm": 20, "median_speed_km_per_s": 3.2, "median_lifetime_ps": 4.8, "percent_of_heat_capacity_that_carries_half_the_heat": 0.75}, "heat_carriers_along_the_best_direction": {"median_speed_km_per_s": 2.6, "median_lifetime_ps": 4.8, "percent_of_heat_capacity_that_carries_half_the_heat": 0.44}, "heat_carriers_along_the_worst_direction": {"median_speed_km_per_s": 2.0, "median_lifetime_ps": 4.9, "percent_of_heat_capacity_that_carries_half_the_heat": 0.45}, "frequency_below_which_heat_is_carried_cm-1": {"50%": 68, "90%": 344}, "percent_of_heat_by_frequency_cm-1": {"0 to 100": 69, "100 to 200": 16, "200 to 300": 3, "300 to 400": 4, "400 to 500": 3, "500 to 600": 2, "over 600": 4}, "percent_of_heat_by_branch": {"1": 17, "2": 26, "3": 24, "4": 5, "5": 4, "6": 2, "7 to 84": 23}, "modes_that_carry_the_most_heat": [{"branch": 3, "at": "q = (1/5, 0, 0)", "equivalent_wavevectors": 4, "frequency_cm-1": 59, "speed_km_per_s": 7.0, "lifetime_ps": 13, "percent_of_heat": 6.9}, {"branch": 2, "at": "q = (1/5, 0, 0)", "equivalent_wavevectors": 4, "frequency_cm-1": 33, "speed_km_per_s": 4.8, "lifetime_ps": 22, "percent_of_heat": 5.6}, {"branch": 3, "at": "q = (1/5, 0, 1/9)", "equivalent_wavevectors": 8, "frequency_cm-1": 66, "speed_km_per_s": 6.3, "lifetime_ps": 6.9, "percent_of_heat": 5.1}, {"branch": 2, "at": "q = (1/5, 0, 1/9)", "equivalent_wavevectors": 8, "frequency_cm-1": 41, "speed_km_per_s": 4.3, "lifetime_ps": 11, "percent_of_heat": 3.9}, {"branch": 2, "at": "q = (1/5, 1/5, 0)", "equivalent_wavevectors": 4, "frequency_cm-1": 49, "speed_km_per_s": 5.0, "lifetime_ps": 16, "percent_of_heat": 3.9}, {"branch": 2, "at": "q = (1/5, 1/5, 1/9)", "equivalent_wavevectors": 8, "frequency_cm-1": 55, "speed_km_per_s": 4.7, "lifetime_ps": 8.4, "percent_of_heat": 3.1}, {"branch": 1, "at": "q = (1/5, 0, 1/9)", "equivalent_wavevectors": 8, "frequency_cm-1": 31, "speed_km_per_s": 2.9, "lifetime_ps": 18, "percent_of_heat": 2.7}, {"branch": 3, "at": "q = (1/5, 1/5, 1/9)", "equivalent_wavevectors": 8, "frequency_cm-1": 83, "speed_km_per_s": 5.0, "lifetime_ps": 4.8, "percent_of_heat": 2.0}], "heat_capacity_weighted_anharmonic_linewidth_percent_of_frequency": 2.6, "cubic_forces_at_classical_thermal_displacements_percent_of_harmonic": 22, "four_phonon_percent_of_heat_carrying_phonons_scattering": 11, "tunnelling_percent_of_conductivity": 15}, "ground_state": {"method": "r²SCAN+U", "program": "dft", "energy_above_hull_meV_per_atom": 8, "magnetic_order": "antiferromagnetic", "kind_of_order_is_decided_in_this_method": false}, "notes_on_the_results": {"notes": ["The conductivity would be 17% higher without four-phonon scattering, and unchanged in the relaxation-time approximation.", "Our own correction for the longest sound waves, which phono3py's mesh samples poorly, gives 14% of the conductivity.", "Tunnelling isn't calculated again for the mean values without four-phonon scattering, with one isotope of each element and in grains, but is held at 0.66 W/(m K).", "By the fitted force constants, the lowest optical mode at Γ is 121 cm⁻¹, moving the atoms mostly along c, with 52% of its kinetic energy on V and 45% on O (25% on O2 and 20% on O3); and the lowest mode of the waves that double the cell, at X, is 64 cm⁻¹, moving the atoms mostly along c, with 52% of its kinetic energy on V and 38% on O (18% on O2 and 17% on O3).", "A separate calculation of its harmonic spectrum, by frozen waves, found no imaginary mode at its own wavevectors.", "The remaining notes are on the crystal's structure and ground state.", "Learned potentials relaxed some other structures of this formula and put them higher, and DFT didn't calculate them, so one may still be lower.", "The magnetic order is undecided, since the lowest states are too close to rank with confidence."]}, "run_times": {"this_property": ["Drawing of randomly displaced supercells: 5 s on 4 vCPUs (AMD EPYC).", "r²SCAN+U single point, 30 runs (spin-polarised): from 50 s (224 atoms, 1 k-point) to 6.4 min (280 atoms, 4 k-points) on 16 vCPUs (AMD EPYC), summing to 63 min.", "PBEsol+U single point, 3 runs (56 atoms, spin-polarised): from 10 s (3×3×3 k-mesh) to 26 s (64 k-points) on 16 vCPUs (AMD EPYC), summing to 49 s.", "PBEsol+U search for the lowest filling of the orbitals (56 atoms, 4 k-points, spin-polarised, light settings): 19 s on 4 vCPUs (AMD EPYC).", "PBEsol+U relaxation (56 atoms, 3×3×3 k-mesh, spin-polarised, 6 steps): 26 s on 16 vCPUs (AMD EPYC).", "PBEsol+U single point with band energies, 2 runs (56 atoms, 64 k-points, spin-polarised): 30 s (bands at 11 k-points) and 64 s (bands at 29 k-points) on 16 vCPUs (AMD EPYC).", "PBEsol+U DFPT permittivity and Born charges with their ground state (56 atoms, 36 k-points, 144-point k-mesh for the field's response in a reduced basis, spin-polarised): 13 min on 32 vCPUs (AMD EPYC).", "phono3py and FourPhonon, phonon Boltzmann transport with three-phonon scattering and randomly sampled four-phonon processes, after a fit of force constants to given forces (28 atoms, 225 three-phonon q-points): 5.8 min on 16 vCPUs (AMD EPYC).", "Together these used 26 vCPU-hours."]}}